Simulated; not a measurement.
{"series": "A free film of a compound in the phase cubic P-43m (the rhombohedral R3m phase before any strain) with (111) faces, 5 layers of cations thick, with its lattice free, bare", "what_changes": "the compound", "about": "These values are gathered from the members' own records, and the series may have further members that aren't given here. A pair of members is compared in the methods that have both. The methods disagree on it if two put it in opposite orders, each by more than any stated margin, and it's otherwise too close to tell if one is within that margin. Signs are counted likewise. A percentage is null where the mean size is within the margin. Agreement between methods doesn't show that they're right.", "quantities": [{"quantity": "the mean surface energy of its two faces, in J/m²", "methods_and_checks": ["Single points, in VASP unless another code is named, on r²SCAN+rVV10 structures that the learned potential PET-MAD searched, at 0 K with static nuclei. One-shot HSE06 is HSE06's energy and levels on r²SCAN+rVV10's orbitals, without self-consistency. r²SCAN+rVV10's bare surface energies, as means over Wulff shapes, against 17 measured on oxides, nearly all by calorimetry on powders: 28% off on average (our mark is 25%), and 7 are too large in size; the changes between them are 79% off (mark 50%), and 37 of 49 go the right way. This missed our marks. The measurements disagree too: monoclinic ZrO2 has 3.45 J/m² by its heat of solution (Radha et al., 2009), and 1.93 by that of adsorbing water (Drazin and Castro, 2015). r²SCAN+rVV10's shifts of the outer atoms, against 18 from diffraction on TiO2, Al2O3, MgO and ZnO: 64% off on average (our mark is 40%), and 12 are too large in size; 16 of 18 have the right sign. This missed our marks. A search with twice the effort, from another seed, found a lower form, by over 0.02 J/m², in 0 of 40 bare films that keep their phase. The largest gain was 0.00 J/m², or 0% of their mean surface energy. The records give the forms so found, but a film with no such start may have missed as much."], "members": [{"member": "HfO2", "note": "It keeps its phase only while its symmetry is held. Its cut leaves two unlike faces.", "r²SCAN+rVV10": 1.306, "r²SCAN": 1.085, "PBEsol": 1.015, "LDA": 1.184, "one-shot HSE06": 0.959}, {"member": "ZrO2", "note": "It keeps its phase only while its symmetry is held. Its cut leaves two unlike faces.", "r²SCAN+rVV10": 1.255, "r²SCAN": 1.052, "PBEsol": 0.974, "LDA": 1.129, "one-shot HSE06": 0.931}], "agreement": {"margin": 0.02, "all methods": {"on_each_member's_sign": {"agree": 2, "disagree": 0}, "on_each_pair's_order": {"agree": 1, "disagree": 0}}, "r²SCAN against r²SCAN+rVV10": {"on_each_member's_sign": {"agree": 2, "disagree": 0}, "on_each_pair's_order": {"agree": 1, "disagree": 0}, "mean_difference": -0.212, "mean_absolute_difference_as_percent_of_the_mean_size": 16.6, "mean_absolute_difference_in_changes_between_members_as_percent_of_their_mean_size": 35.3}, "PBEsol against r²SCAN+rVV10": {"on_each_member's_sign": {"agree": 2, "disagree": 0}, "on_each_pair's_order": {"agree": 1, "disagree": 0}, "mean_difference": -0.286, "mean_absolute_difference_as_percent_of_the_mean_size": 22.3, "mean_absolute_difference_in_changes_between_members_as_percent_of_their_mean_size": 19.6}, "LDA against r²SCAN+rVV10": {"on_each_member's_sign": {"agree": 2, "disagree": 0}, "on_each_pair's_order": {"agree": 1, "disagree": 0}, "mean_difference": -0.124, "mean_absolute_difference_as_percent_of_the_mean_size": 9.7, "mean_absolute_difference_in_changes_between_members_as_percent_of_their_mean_size": 7.8}, "one-shot HSE06 against r²SCAN+rVV10": {"on_each_member's_sign": {"agree": 2, "disagree": 0}, "on_each_pair's_order": {"agree": 1, "disagree": 0}, "mean_difference": -0.335, "mean_absolute_difference_as_percent_of_the_mean_size": 26.2, "mean_absolute_difference_in_changes_between_members_as_percent_of_their_mean_size": 45.1}}}, {"quantity": "the film's energy over the compound's usual crystal, in meV per cation", "methods_and_checks": ["Single points, in VASP unless another code is named, on r²SCAN+rVV10 structures that the learned potential PET-MAD searched, at 0 K with static nuclei. One-shot HSE06 is HSE06's energy and levels on r²SCAN+rVV10's orbitals, without self-consistency. r²SCAN+rVV10's bare surface energies, as means over Wulff shapes, against 17 measured on oxides, nearly all by calorimetry on powders: 28% off on average (our mark is 25%), and 7 are too large in size; the changes between them are 79% off (mark 50%), and 37 of 49 go the right way. This missed our marks. The measurements disagree too: monoclinic ZrO2 has 3.45 J/m² by its heat of solution (Radha et al., 2009), and 1.93 by that of adsorbing water (Drazin and Castro, 2015). r²SCAN+rVV10's shifts of the outer atoms, against 18 from diffraction on TiO2, Al2O3, MgO and ZnO: 64% off on average (our mark is 40%), and 12 are too large in size; 16 of 18 have the right sign. This missed our marks. A search with twice the effort, from another seed, found a lower form, by over 0.02 J/m², in 0 of 40 bare films that keep their phase. The largest gain was 0.00 J/m², or 0% of their mean surface energy. The records give the forms so found, but a film with no such start may have missed as much."], "members": [{"member": "HfO2", "note": "It keeps its phase only while its symmetry is held. Its cut leaves two unlike faces.", "r²SCAN+rVV10": 514.1, "r²SCAN": 477.2, "PBEsol": 437.0, "LDA": 455.9, "one-shot HSE06": 450.4}, {"member": "ZrO2", "note": "It keeps its phase only while its symmetry is held. Its cut leaves two unlike faces.", "r²SCAN+rVV10": 441.9, "r²SCAN": 408.6, "PBEsol": 374.4, "LDA": 382.9, "one-shot HSE06": 388.8}], "agreement": {"margin": 3.0, "all methods": {"on_each_member's_sign": {"agree": 2, "disagree": 0}, "on_each_pair's_order": {"agree": 1, "disagree": 0}}, "r²SCAN against r²SCAN+rVV10": {"on_each_member's_sign": {"agree": 2, "disagree": 0}, "on_each_pair's_order": {"agree": 1, "disagree": 0}, "mean_difference": -35.1, "mean_absolute_difference_as_percent_of_the_mean_size": 7.3, "mean_absolute_difference_in_changes_between_members_as_percent_of_their_mean_size": 5.0}, "PBEsol against r²SCAN+rVV10": {"on_each_member's_sign": {"agree": 2, "disagree": 0}, "on_each_pair's_order": {"agree": 1, "disagree": 0}, "mean_difference": -72.3, "mean_absolute_difference_as_percent_of_the_mean_size": 15.1, "mean_absolute_difference_in_changes_between_members_as_percent_of_their_mean_size": 13.3}, "LDA against r²SCAN+rVV10": {"on_each_member's_sign": {"agree": 2, "disagree": 0}, "on_each_pair's_order": {"agree": 1, "disagree": 0}, "mean_difference": -58.6, "mean_absolute_difference_as_percent_of_the_mean_size": 12.3, "mean_absolute_difference_in_changes_between_members_as_percent_of_their_mean_size": 1.1}, "one-shot HSE06 against r²SCAN+rVV10": {"on_each_member's_sign": {"agree": 2, "disagree": 0}, "on_each_pair's_order": {"agree": 1, "disagree": 0}, "mean_difference": -58.4, "mean_absolute_difference_as_percent_of_the_mean_size": 12.2, "mean_absolute_difference_in_changes_between_members_as_percent_of_their_mean_size": 14.7}}}, {"quantity": "the film's gap, in eV", "methods_and_checks": ["Single points, in VASP unless another code is named, on r²SCAN+rVV10 structures that the learned potential PET-MAD searched, at 0 K with static nuclei. One-shot HSE06 is HSE06's energy and levels on r²SCAN+rVV10's orbitals, without self-consistency. The crystals' ionisation energies in HSE06, one-shot or self-consistent, against 9 from photoemission on oxides and GaN: 7% off on average (our mark is 10%), and 3 are too large in size; the changes between them are 71% off (mark 50%), and 24 of 27 go the right way. This missed our marks. A search with twice the effort, from another seed, found a lower form, by over 0.02 J/m², in 0 of 40 bare films that keep their phase. The largest gain was 0.00 J/m², or 0% of their mean surface energy. The records give the forms so found, but a film with no such start may have missed as much. One-shot gaps are wider than self-consistent ones by 10% in TiO2, 32% in CeO2, and within 5% of them in our other compounds that had both."], "members": [{"member": "HfO2", "note": "It keeps its phase only while its symmetry is held. Its cut leaves two unlike faces.", "r²SCAN+rVV10": 4.56, "one-shot HSE06": 5.82}, {"member": "ZrO2", "note": "It keeps its phase only while its symmetry is held. Its cut leaves two unlike faces.", "r²SCAN+rVV10": 4.28, "one-shot HSE06": 5.53}], "agreement": {"margin": 0.05, "one-shot HSE06 against r²SCAN+rVV10": {"on_each_member's_sign": {"agree": 2, "disagree": 0}, "on_each_pair's_order": {"agree": 1, "disagree": 0}, "mean_difference": 1.26, "mean_absolute_difference_as_percent_of_the_mean_size": 28.4, "mean_absolute_difference_in_changes_between_members_as_percent_of_their_mean_size": 3.6}}}, {"quantity": "the crystal's ionisation energy through the film's faces, as their mean, in eV", "methods_and_checks": ["Single points, in VASP unless another code is named, on r²SCAN+rVV10 structures that the learned potential PET-MAD searched, at 0 K with static nuclei. One-shot HSE06 is HSE06's energy and levels on r²SCAN+rVV10's orbitals, without self-consistency. The crystals' ionisation energies in HSE06, one-shot or self-consistent, against 9 from photoemission on oxides and GaN: 7% off on average (our mark is 10%), and 3 are too large in size; the changes between them are 71% off (mark 50%), and 24 of 27 go the right way. This missed our marks. A search with twice the effort, from another seed, found a lower form, by over 0.02 J/m², in 0 of 40 bare films that keep their phase. The largest gain was 0.00 J/m², or 0% of their mean surface energy. The records give the forms so found, but a film with no such start may have missed as much. One-shot gaps are wider than self-consistent ones by 10% in TiO2, 32% in CeO2, and within 5% of them in our other compounds that had both."], "members": [{"member": "HfO2", "note": "It keeps its phase only while its symmetry is held. Its cut leaves two unlike faces.", "r²SCAN+rVV10": 7.61, "one-shot HSE06": 8.31}, {"member": "ZrO2", "note": "It keeps its phase only while its symmetry is held. Its cut leaves two unlike faces.", "r²SCAN+rVV10": 7.71, "one-shot HSE06": 8.44}], "agreement": {"margin": 0.05, "one-shot HSE06 against r²SCAN+rVV10": {"on_each_member's_sign": {"agree": 2, "disagree": 0}, "on_each_pair's_order": {"agree": 1, "disagree": 0}, "mean_difference": 0.715, "mean_absolute_difference_as_percent_of_the_mean_size": 9.3, "mean_absolute_difference_in_changes_between_members_as_percent_of_their_mean_size": 30.0}}}, {"quantity": "the mean strain of the free lattice, in per cent", "methods_and_checks": ["Single points, in VASP unless another code is named, on r²SCAN+rVV10 structures that the learned potential PET-MAD searched, at 0 K with static nuclei. One-shot HSE06 is HSE06's energy and levels on r²SCAN+rVV10's orbitals, without self-consistency. It hasn't been checked against measurements. A search with twice the effort, from another seed, found a lower form, by over 0.02 J/m², in 0 of 40 bare films that keep their phase. The largest gain was 0.00 J/m², or 0% of their mean surface energy. The records give the forms so found, but a film with no such start may have missed as much."], "members": [{"member": "HfO2", "note": "It keeps its phase only while its symmetry is held. Its cut leaves two unlike faces.", "r²SCAN+rVV10": -3.18}, {"member": "ZrO2", "note": "It keeps its phase only while its symmetry is held. Its cut leaves two unlike faces.", "r²SCAN+rVV10": -2.59}]}]}